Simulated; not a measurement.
{"formula": "CaNiGa3", "space_group": "I4mm", "property": "Bader charges", "method": {"name": "r²SCAN, with Bader's analysis of the density", "program": "our DFT code", "known_error": "In our tests on over 100 crystals, our DFT code's and VASP's mean charges of an element differed by 0.01 e in the median, and by about 0.3 e at most, in perchlorates, where our DFT code's match a calculation with all the electrons."}, "notes": ["Sites are numbered by element in the order of the structure's list, and are given only where an element's atoms differ by 0.05 e or more.", "A Bader charge is not an oxidation state: in a salt it's usually smaller, and in an alloy it also counts how the atoms share the space.", "Our own script averages the atoms' charges, and gives any maximum of the density on a bond between two like atoms of a non-metal or metalloid to those atoms.", "Electrons between the atoms, as in an electride, count as an atom's unless the density has a maximum there."], "structure": {"cell": {"a": 4.162, "c": 10.329}, "sites": [["Ca", "2a", 0, 0, 0], ["Ni", "2a", 0, 0, 0.3707], ["Ga", "2a", 0, 0, 0.5964], ["Ga", "4b", 0, 0.5, 0.2584]], "relaxed_in": "r²SCAN", "starting_structure": "a calculated one from the Open Quantum Materials Database"}, "values": {"mean_charges_e": {"Ca": 1.39, "Ni": -0.72, "Ga": -0.22}, "charges_of_unlike_sites_e": {"Ga1": -0.49, "Ga2": -0.09}, "mean_basin_volumes_Å3": {"Ca": 13.8, "Ni": 17.4, "Ga": 19.4}}, "ground_state": {"method": "r²SCAN", "program": "our DFT code", "energy_above_hull_meV_per_atom": 52, "magnetic_order": "none"}, "run_times": {"this_property": ["Our DFT code, r²SCAN single point with Bader charges (5 atoms, 972 k-points): 22 s on 4 vCPUs (AMD EPYC)."]}}